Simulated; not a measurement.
{"formula": "NpO2(SeO3)", "space_group": "P2_1/m", "property": "Bader charges", "method": {"name": "r²SCAN+rVV10, with Bader's analysis of the density", "program": "our DFT code", "known_error": "In our tests on over 100 crystals, our DFT code's and VASP's mean charges of an element differed by 0.01 e in the median, and by about 0.3 e at most, in perchlorates, where our DFT code's match a calculation with all the electrons."}, "notes": ["Sites are numbered by element in the order of the structure's list, and are given only where an element's atoms differ by 0.05 e or more.", "A Bader charge is not an oxidation state: in a salt it's usually smaller, and in an alloy it also counts how the atoms share the space.", "Our own script averages the atoms' charges, and gives any maximum of the density on a bond between two like atoms of a non-metal or metalloid to those atoms.", "The values leave out spin–orbit coupling.", "The remaining notes are on the crystal's structure and ground state.", "A partly filled 5f shell has several states in r²SCAN, and a calculation can end in one that is up to 0.1 eV per atom above the lowest, with another gap and another ranking of the magnetic orders.", "The ground state's moments on neptunium are the spins alone, without the orbital moments that spin–orbit coupling brings. The real moments on neptunium, and their order, may be quite different, or they may vanish.", "r²SCAN puts the filled 5f levels of neptunium too high and the empty ones too low, so the real gap may be much wider than r²SCAN's, as it was by 1.5 to 2 eV in our tests of three dioxides.", "With spin–orbit coupling a gap in r²SCAN+rVV10 is usually too narrow, so it needn't be nearer the real one than the gap without.", "r²SCAN+rVV10 can choose the wrong magnetic order, or give one to a crystal that really has none."], "caution": "The crystal's structure or ground state is in some doubt; see the notes after the results.", "values": {"mean_charges_e": {"Np": 2.92, "Se": 2.16, "O": -1.02}, "charges_of_unlike_sites_e": {"O1": -1.14, "O2": -0.84, "O3": -1.13}, "mean_basin_volumes_Å3": {"Np": 14.3, "Se": 15.7, "O": 14.4}}, "structure": {"cell": {"a": 4.201, "b": 9.259, "c": 5.26, "beta": 91.66}, "sites": [["Np", "2a", 0, 0, 0], ["Se", "2e", 0.4097, 0.25, 0.6718], ["O", "2e", 0.029, 0.25, 0.7792], ["O", "4f", -0.005, 0.596, 0.7136], ["O", "4f", 0.4902, 0.6036, 0.1428]], "relaxed_in": "r²SCAN+rVV10", "starting_structure": "a measured one from the Crystallography Open Database"}, "ground_state": {"method": "r²SCAN+rVV10", "program": "our DFT code", "energy_above_hull_meV_per_atom": 0, "magnetic_order": "antiferromagnetic", "kind_of_order_is_decided_in_this_method": false}, "notes_on_the_results": {"notes": ["The remaining notes are on the crystal's structure and ground state.", "One compound that might be among its lowest competing phases, Np₃O₄(SeO₃)₃ (from the Materials Project, space group Pbca, with 152 atoms in its primitive cell), went uncalculated, so the energy above the hull may be too low.", "The magnetic order is undecided, since the lowest states are too close to rank with confidence.", "The gap depends on the order: in r²SCAN+rVV10 and on the same k-points, another state, with a net moment of 1.0 μB per formula unit, has a gap that is 0.10 eV narrower."]}, "run_times": {"this_property": ["Our DFT code, r²SCAN+rVV10 single point with Bader charges (28 atoms, 108 k-points, spin-polarised): 86 s on 16 vCPUs (AMD EPYC)."]}}